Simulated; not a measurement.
{"formula": "C18H28CoN14O2S2", "space_group": "P-1", "property": "Bader charges", "method": {"name": "r²SCAN+rVV10, with Bader's analysis of the density", "program": "our DFT code", "known_error": "In our tests on over 100 crystals, our DFT code's and VASP's mean charges of an element differed by 0.01 e in the median, and by about 0.3 e at most, in perchlorates, where our DFT code's match a calculation with all the electrons."}, "notes": ["Sites are numbered by element in the order of the structure's list, and are given only where an element's atoms differ by 0.05 e or more.", "A Bader charge is not an oxidation state: in a salt it's usually smaller, and in an alloy it also counts how the atoms share the space.", "Our own script averages the atoms' charges, and gives any maximum of the density on a bond between two like atoms of a non-metal or metalloid to those atoms.", "The remaining notes are on the crystal's structure and ground state.", "Without a U, the gap in r²SCAN+rVV10 of a compound with moments on an open d shell can be several times too narrow.", "r²SCAN+rVV10 can choose the wrong magnetic order, or give one to a crystal that really has none."], "caution": "The crystal's structure or ground state is in some doubt; see the notes after the results.", "values": {"mean_charges_e": {"Co": 1.4, "C": 0.61, "O": -1.23, "N": -1.04, "H": 0.16, "S": 0.13}, "charges_of_unlike_sites_e": {"C1": 1.07, "C2": 1.08, "C3": 0.51, "C4": 0.35, "C5": 1.07, "C6": 1.05, "C7": 0.02, "C8": 0.34, "C9": 0.01, "N1": -1.43, "N2": -1.29, "N3": -0.76, "N4": -0.89, "N5": -1.3, "N6": -0.9, "N7": -0.73, "H1": 0.58, "H2": 0.15, "H3": 0.61, "H4": 0.17, "H5": 0.06, "H6": 0.08, "H7": 0.17, "H8": 0.11, "H9": 0.01, "H10": 0.03, "H11": 0.13, "H12": 0.02, "H13": 0.05, "H14": 0.05}, "mean_basin_volumes_Å3": {"Co": 9.1, "C": 8.8, "O": 21.6, "N": 13.1, "H": 5.7, "S": 33.0}}, "structure": {"cell": {"a": 7.501, "b": 8.992, "c": 10.291, "alpha": 114.85, "beta": 91.24, "gamma": 94.48}, "sites": [["Co", "1a", 0, 0, 0], ["C", "2i", 0.0739, 0.8276, 0.675], ["C", "2i", 0.1488, 0.0835, 0.7565], ["C", "2i", 0.1541, 0.685, -0.0035], ["C", "2i", 0.2679, 0.0893, 0.5325], ["C", "2i", 0.3185, 0.2639, 0.1553], ["C", "2i", 0.3913, 0.0387, 0.1478], ["C", "2i", 0.4082, 0.509, 0.5309], ["C", "2i", 0.4157, 0.5547, 0.6912], ["C", "2i", 0.4706, 0.0866, 0.5354], ["O", "2i", -0.0114, 0.4251, 0.6921], ["N", "2i", 0.0641, 0.7696, 0.9676], ["N", "2i", 0.0786, 0.9695, 0.7954], ["N", "2i", 0.1358, 0.8484, 0.564], ["N", "2i", 0.183, 0.0124, 0.6178], ["N", "2i", 0.2607, 0.1052, 0.1023], ["N", "2i", 0.4758, 0.2901, 0.2283], ["N", "2i", 0.4756, 0.853, 0.7746], ["H", "2i", 0.0627, 0.5643, 0.2193], ["H", "2i", 0.0261, 0.7084, 0.67], ["H", "2i", 0.0752, 0.6736, 0.3823], ["H", "2i", 0.1736, 0.2142, 0.8234], ["H", "2i", 0.2086, 0.0236, 0.423], ["H", "2i", 0.2296, 0.215, 0.5762], ["H", "2i", 0.2498, 0.3588, 0.1433], ["H", "2i", 0.2818, 0.5645, 0.7312], ["H", "2i", 0.3221, 0.3932, 0.4781], ["H", "2i", 0.3406, 0.601, 0.5101], ["H", "2i", 0.3893, 0.9093, 0.1227], ["H", "2i", 0.4738, 0.8509, 0.3532], ["H", "2i", 0.4773, 0.8414, 0.5209], ["H", "2i", 0.4779, 0.463, 0.7161], ["S", "2i", 0.2859, 0.5729, 0.0358]], "relaxed_in": "r²SCAN+rVV10", "starting_structure": "a measured one from the Crystallography Open Database"}, "ground_state": {"method": "r²SCAN+rVV10", "program": "our DFT code", "energy_above_hull_meV_per_atom": 196, "magnetic_order": "ferromagnetic", "kind_of_order_is_decided_in_this_method": false}, "notes_on_the_results": {"notes": ["The remaining notes are on the crystal's structure and ground state.", "Its volume ends 6% smaller than in the measured structure from which it began. The calculation leaves out thermal and zero-point expansion.", "The magnetic order is undecided, since the lowest states are too close to rank with confidence. The spins lie 7.5 Å or more apart and hardly couple, so they would be paramagnetic at all but the lowest temperatures."]}, "run_times": {"this_property": ["Our DFT code, r²SCAN+rVV10 single point with Bader charges (65 atoms, 72 k-points, spin-polarised): 3.8 min on 16 vCPUs (AMD EPYC)."]}}